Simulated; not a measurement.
{"formula": "AuInS2", "space_group": "Ibam", "property": "refractive index and optical absorption", "method": {"name": "r²SCAN+rVV10 by independent particles, moved to HSE06's gap, without excitons, local fields, phonons or spin–orbit coupling", "program": "dft", "known_error": "In our tests on 54 crystals with direct gaps over 1.2 eV, it missed the refractive index measured below the gap by 3% on average, while Abbe numbers were about a quarter too high, and absorption near the edge was often only half the measured."}, "notes": ["Local fields would lower the index and the absorption most for light polarised perpendicular to its layers. In our tests on four layered semiconductors, that index less the one within the layers was 0.2 to 0.6 too high, so a large birefringence may be half the real one, and a small one many times too small or of the wrong sign. If p, d or f levels of Au form a band edge, spin–orbit coupling mixes them, which can brighten a weak or forbidden transition, though not one that parity forbids, and can shrink the spread between polarisations.", "The onsets share the error of HSE06's gap. In our tests on 150 semiconductors to which it gave 1 to 4 eV, HSE06 missed the measured gap by 0.3 eV on average, and was up to about 1 eV too narrow in ionic ones.", "Coordinates of k are in the reciprocal axes of the conventional cell.", "The remaining notes are on the crystal's structure and ground state.", "The gap in r²SCAN+rVV10 is typically 20 to 30% too narrow, by our tests."], "caution": "Some of these results are doubtful; see the notes after them.", "values": {"refractive_index_at_long_wavelengths": 2.55, "electronic_permittivity": 6.52, "refractive_index_at_589_nm": 2.73, "refractive_index_at_589_nm_by_polarisation": {"along a": 2.81, "along b": 2.6, "along c": 2.77}, "birefringence_at_long_wavelengths": 0.183, "birefringence_at_589_nm": 0.206, "abbe_number": null, "onset_of_direct_absorption_at_1_per_μm_eV": 2.88, "onset_above_band_gap_eV": 0.57, "onset_of_direct_absorption_at_10_per_μm_eV": 3.35, "direct_absorption_at_589_nm_per_μm": 0, "efficiency_of_an_ideal_solar_cell_0.5_μm_thick_by_direct_absorption_percent": 6.4}, "structure": {"cell": {"a": 6.471, "b": 8.847, "c": 6.653}, "sites": [["Au", "4c", 0, 0, 0], ["In", "4b", 0.5, 0, 0.25], ["S", "8j", 0.2056, 0.351, 0]], "relaxed_in": "r²SCAN+rVV10", "starting_structure": "a calculated one from the Alexandria database"}, "ground_state": {"method": "r²SCAN+rVV10", "program": "dft", "energy_above_hull_meV_per_atom": 29, "magnetic_order": "none"}, "notes_on_the_results": {"notes": ["Every transition is moved up by 0.61 eV, which makes the least direct gap 2.54 eV, as in HSE06. The band gap in HSE06 is 2.31 eV, and without phonons nothing is absorbed between the two.", "The transition across r²SCAN+rVV10's least direct gap, at the zone-boundary point k = (0, 1, 0), is weak: its Kane energy 2|p|²/m is 0.68 eV, as a mean over polarisations (0.00 along a, 0.00 along b and 2.0 along c). The first transition at that point whose mean Kane energy is 1 eV or more lies 0.63 eV higher.", "Direct absorption that is under 1 per μm, but can still matter in a thick piece, begins at the least direct gap of 2.54 eV.", "Some polarisation reaches 1 per μm at 2.59 eV, and at 3.20 eV all of them do, a spread of 0.61 eV. By axis, it is first reached at 3.15 eV along a, 3.20 eV along b and 2.59 eV along c.", "Up to 10 eV, the mean ε₂, smoothed by 0.1 eV, has peaks of 10 at 4.4 eV, 8.7 at 5.3 eV and 9.9 at 6.4 eV.", "The mean index rises by 0.1710 from 656 to 486 nm, for an Abbe number of 10.1, which doesn't count, since the crystal absorbs at or near those wavelengths.", "Sunlight (AM1.5G) offers 8.8 mA/cm² above the band gap of 2.31 eV, of which a film 500 nm thick on a mirror, with no reflection at its front, absorbs 3.5 by direct transitions. With only the radiative loss of a perfect absorber with that gap, a film's efficiency would be 6.4%.", "Spin–orbit coupling, which is left out, narrows the least direct gap by 0.13 eV, and may move the onsets by as much.", "The remaining notes are on the crystal's structure and ground state.", "The crystal lies 29 meV per atom above another structure of this formula, one from OQMD in space group R-3m."]}, "run_times": {"this_property": ["HSE06 single point with band energies (8 atoms, 48 k-points, bands at 2 k-points): 13 s on 16 vCPUs (AMD EPYC).", "r²SCAN+rVV10 single point with independent-particle optics (8 atoms, 108 k-points, 80 bands, k·p interpolation between the k-points): 32 s on 4 vCPUs (AMD EPYC).", "r²SCAN+rVV10 single point with independent-particle optics (8 atoms, 108 k-points, 1 k-point for the optics, 15 empty bands): 13 s on 4 vCPUs (AMD EPYC).", "Together these used 6.5 vCPU-minutes."]}}